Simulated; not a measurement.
{"formula": "Fe13Si2", "space_group": "P-1", "property": "relaxed structure and formation energy", "method": {"name": "r²SCAN", "program": "dft", "known_error": "On magnetic metals in our tests, it missed measured formation enthalpies by 0.08 eV per atom and volumes by 2% on average. Its competing phases and elements may have used any of our builds. Put on one zero, their energies agreed within 0.13 meV per atom in nine of ten, but about one magnetic run in fifty ended in another state."}, "notes": ["A learned potential took the relaxation's first steps, and DFT finished it. No distortion of lower symmetry was looked for, except any that an order of spins or orbitals brings, so the crystal may be unstable against one.", "The hull is built from a list of measured and predicted phases of these elements, in the same method. Most of those were relaxed by a learned potential and then loosely by DFT, which in a few left the potential's cell as it was.", "In our tests the cohesive energies of 22 transition metals missed by 0.4 eV per atom on average, and a compound carries its elements' errors in proportion.", "The states at the Fermi level are averaged over about 0.1 eV.", "A label such as Fe1 counts that element's sites, in the structure's order.", "The formation energy is relative to ferromagnetic bcc Fe and diamond Si.", "r²SCAN puts the magnetic metals Cr, Fe and Co too low in energy beside many of their compounds, so one that has been made can seem unstable, most of all where that element is among its competing phases. In our tests, the formation energies of CoSb, Co₂P, Zr₂Co, HfCo₂, FeGe, FeSi and Cr₃Si lay about 0.1 to 0.2 eV per atom above measured ones, but those of Pt's alloys with Cr or Fe (CrPt₃, FePt, FePt₃ and Fe₃Pt) lay about as far below.", "r²SCAN can give a metal moments that are too large, or that the real one lacks, and can choose the wrong order."], "values": {"formation_energy_eV_per_atom": -0.124, "energy_above_hull_meV_per_atom": 9, "cohesive_energy_eV_per_atom": 4.79, "band_gap_eV": 0.0, "states_at_fermi_level_per_eV_per_atom": 0.47, "unenhanced_sommerfeld_coefficient_mJ_per_K2_per_mol_of_atoms": 1.1, "density_g_per_cm3": 7.5, "volume_Å3_per_atom": 11.54, "magnetic_order": "ferromagnetic", "kind_of_order_is_decided_in_this_method": true, "net_moment_μB_per_formula_unit": 32.6, "dimensions_of_bonding": 3, "is_polar": false, "nearest_neighbours_Å": {"Fe–Fe": 2.44, "Fe–Si": 2.44}, "neighbours": {"Fe1": "12 Fe (6 at 2.44 to 2.46 and 6 at 2.83 to 2.88 Å) and 2 Si at 2.44 Å", "Fe2": "11 Fe (6 at 2.45 to 2.48 and 5 at 2.79 to 2.93 Å) and 3 Si (1 at 2.50, 1 at 2.53 and 1 at 2.81 Å)", "Fe3": "2 Si at 2.44 and 2.79 Å and 12 Fe at 2.44 to 2.93 Å", "Fe4": "13 Fe (8 at 2.45 to 2.49 and 5 at 2.82 to 2.87 Å) and 1 Si at 2.86 Å", "Fe5 and Fe7": "12 Fe (7 at 2.44 to 2.49 and 5 at 2.82 to 2.93 Å) and 2 Si (1 at 2.45 to 2.46 and 1 at 2.74 to 2.76 Å)", "Fe6": "12 Fe at 2.45 to 2.93 Å and 2 Si at 2.50 Å", "Si": "13 Fe at 2.44 to 2.86 Å"}, "shortest_distances_of_other_pairs_Å": {"Si–Si": 3.07}, "lowest_mixture_of_other_formulas": [{"formula": "Fe8Si", "space_group": "C2/m", "share_of_atoms": 0.84, "formation_energy_eV_per_atom": -0.115, "structure_is_from": "our own calculations"}, {"formula": "Fe3Si", "space_group": "Pm-3n", "share_of_atoms": 0.16, "formation_energy_eV_per_atom": -0.217, "structure_is_from": "our own calculations"}], "energy_above_that_mixture_meV_per_atom": 8}, "structure": {"cell": {"a": 4.688, "b": 6.233, "c": 6.955, "alpha": 111.25, "beta": 104.33, "gamma": 102.17}, "sites": [["Fe", "1a", 0, 0, 0], ["Fe", "2i", 0.0657, 0.4617, 0.333], ["Fe", "2i", 0.1209, 0.9352, 0.6661], ["Fe", "2i", 0.2023, 0.3986, 0.0021], ["Fe", "2i", 0.2675, 0.8597, 0.3366], ["Fe", "2i", 0.335, 0.3404, 0.6668], ["Fe", "2i", 0.4011, 0.8033, 0.0059], ["Si", "2i", 0.4708, 0.2501, 0.3273]], "relaxed_in": "r²SCAN", "before_relaxation": {"source": "a calculated one from the Alexandria database", "space_group": "P-1", "cell": {"a": 4.668, "b": 6.195, "c": 6.927, "alpha": 111.19, "beta": 104.32, "gamma": 102.33}, "sites": [["Fe", "1a", 0, 0, 0], ["Fe", "2i", 0.0668, 0.4637, 0.3334], ["Fe", "2i", 0.1255, 0.9368, 0.6671], ["Fe", "2i", 0.2023, 0.3989, 0.0007], ["Fe", "2i", 0.2689, 0.861, 0.336], ["Fe", "2i", 0.3338, 0.3389, 0.666], ["Fe", "2i", 0.3982, 0.8019, 0.0033], ["Si", "2i", 0.4672, 0.2531, 0.3267]]}}, "notes_on_the_results": {"notes": ["The crystal lies 9 meV per atom above another structure of this formula, one built by analogy with a form of Fe₁₃Co₂, in space group C2/m. That structure has a formation energy of −0.133 eV per atom and 11.5 Å³ per atom, and is listed with 15 atoms in its primitive cell. On its own mesh of k-points, that structure's gap is zero in r²SCAN.", "The Fe₃Si in the mixture lies 15 meV per atom below a measured form, which is in space group Fm-3m (COD 9015475)."]}, "run_times": {"relaxation_and_ground_state": ["The learned potential PET-OMat, first guess at the structure, which DFT may not use (15 atoms): 9 s on 4 vCPUs (AMD EPYC).", "r²SCAN single point (15 atoms, 60 k-points, spin-polarised): 21 s on 4 vCPUs (AMD EPYC).", "r²SCAN single point, 53 runs: from 15 s (15 atoms, 324 k-points, light settings) to 99 s (60 atoms, 90 k-points, spin-polarised, light settings) on 16 vCPUs (AMD EPYC), summing to 30 min.", "r²SCAN relaxation, 3 runs (15 atoms, 240 k-points, spin-polarised): from 46 s (6 steps) to 98 s (7 steps) on 16 vCPUs (AMD EPYC), summing to 3.6 min.", "r²SCAN single point with band energies, 3 runs (15 atoms, 539 k-points, spin-polarised): from 82 s to 1.9 min (both of those: bands at 221 k-points) on 16 vCPUs (AMD EPYC), summing to 4.7 min.", "Together these used 10 vCPU-hours."]}}